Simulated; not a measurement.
{"formula": "Ba8PdO2", "space_group": "C2/m", "property": "relaxed structure and formation energy", "method": {"name": "r²SCAN+rVV10", "program": "dft", "known_error": "On crystals of molecules or chains in our tests, it missed measured formation enthalpies by 0.07 eV per atom and volumes by 3% on average. Its competing phases and elements may have used any of our builds. Put on one zero, their energies agreed within 0.13 meV per atom in nine of ten, but about one magnetic run in fifty ended in another state."}, "notes": ["DFT took every step of the relaxation. No distortion of lower symmetry was looked for, except any that an order of spins or orbitals brings, so the crystal may be unstable against one.", "The hull is built from a list of measured and predicted phases of these elements, in the same method. Most of those were relaxed by a learned potential and then loosely by DFT, which in a few left the potential's cell as it was.", "In our tests the cohesive energies of 22 transition metals missed by 0.4 eV per atom on average, and a compound carries its elements' errors in proportion.", "The states at the Fermi level are averaged over about 0.1 eV.", "A label such as Ba1 counts that element's sites, in the structure's order.", "The formation energy is relative to bcc Ba, fcc Pd (ferromagnetic in r²SCAN+rVV10, unlike the real metal; the moments lower that metal by about 10 meV per Pd atom) and O₂ molecules.", "r²SCAN+rVV10 can give a metal moments that are too large, or that the real one lacks, and can choose the wrong order."], "caution": "Some of these results are doubtful; see the notes after them.", "values": {"formation_energy_eV_per_atom": -1.127, "energy_above_hull_meV_per_atom": 21, "cohesive_energy_eV_per_atom": 3.67, "band_gap_eV": 0.0, "states_at_fermi_level_per_eV_per_atom": 0.61, "unenhanced_sommerfeld_coefficient_mJ_per_K2_per_mol_of_atoms": 1.43, "density_g_per_cm3": 3.78, "volume_Å3_per_atom": 49.37, "magnetic_order": "ferromagnetic", "kind_of_order_is_decided_in_this_method": false, "net_moment_μB_per_formula_unit": 0.67, "dimensions_of_bonding": 1, "is_polar": false, "nearest_neighbours_Å": {"Ba–O": 2.43, "Ba–Pd": 3.12}, "neighbours": {"Ba1": "1 O at 2.55 Å and 1 Pd at 3.25 Å (O–Ba–Pd 141°)", "Ba2": "1 O at 2.43 Å", "Ba3": "1 O at 2.51 Å and 1 Pd at 3.12 Å (O–Ba–Pd 86°)", "Pd": "6 Ba (4 at 3.12 and 2 at 3.25 Å) [octahedron, angles 80 to 100°]", "O": "4 Ba (1 at 2.43, 2 at 2.51 and 1 at 2.55 Å) [OBa₄ tetrahedron, angles 106 to 113°]"}, "lowest_mixture_of_other_formulas": [{"formula": "Ba4Pd", "space_group": "C2/c", "share_of_atoms": 0.455, "formation_energy_eV_per_atom": -0.261, "structure_is_by_analogy": true}, {"formula": "BaO", "space_group": "Fm-3m", "share_of_atoms": 0.364, "formation_energy_eV_per_atom": -2.831, "structure_is_from": "the Materials Project"}, {"formula": "Ba", "share_of_atoms": 0.182}], "energy_above_that_mixture_meV_per_atom": 21}, "structure": {"cell": {"a": 14.477, "b": 10.159, "c": 7.391, "beta": 92.34}, "sites": [["Ba", "4i", 0.1668, 0, 0.3078], ["Ba", "4i", 0.3575, 0, 0.7336], ["Ba", "8j", 0.1102, 0.1979, 0.7675], ["Pd", "2a", 0, 0, 0], ["O", "4i", 0.1936, 0, 0.6512]], "relaxed_in": "r²SCAN+rVV10", "before_relaxation": {"source": "a calculated one from the Alexandria database", "space_group": "C2/m", "cell": {"a": 15.318, "b": 9.834, "c": 7.5, "beta": 92.68}, "sites": [["Ba", "4i", 0.1613, 0, 0.3007], ["Ba", "4i", 0.341, 0, 0.7352], ["Ba", "8j", 0.1042, 0.2076, 0.7668], ["Pd", "2a", 0, 0, 0], ["O", "4i", 0.1835, 0, 0.6452]]}}, "notes_on_the_results": {"notes": ["The strongest bonds, judged by their lengths, form chains, and the shortest contact between those is Ba–Ba at 4.50 Å.", "Started from a learned potential's guess instead, DFT relaxes the crystal into another form, which isn't clearly lower.", "Another structure of this formula, one from Alexandria in space group C2/m too but with its atoms arranged differently, lies 9 meV per atom above the crystal.", "The magnetic order is undecided, since no order with opposed spins was tried.", "The Ba–Ba contact of 4.50 Å isn't counted as a bond, but is at most 5% longer than the bonds in Ba metal, so the crystal's bonding may well be three-dimensional after all."]}, "run_times": {"relaxation_and_ground_state": ["The learned potential PET-MAD, first guess at the structure, which DFT may not use (11 atoms): 15 s on 4 vCPUs (AMD EPYC).", "r²SCAN+rVV10 single point, 2 runs (11 atoms, 24 k-points, spin-polarised): 55 to 56 s each on 4 vCPUs (Intel Xeon).", "r²SCAN+rVV10 single point, 6 runs (11 atoms, 72 k-points, light settings): from 8 s to 31 s (spin-polarised) on 16 vCPUs (AMD EPYC), summing to 1.9 min.", "r²SCAN+rVV10 relaxation, 11 runs (11 atoms): from 12 s (80 k-points, 2 steps) to 2.6 min (192 k-points, spin-polarised, 5 steps) on 16 vCPUs (AMD EPYC), summing to 9.4 min.", "r²SCAN+rVV10 single point with band energies (11 atoms, 192 k-points, bands at 117 k-points, spin-polarised): 93 s on 16 vCPUs (AMD EPYC).", "Together these used 3.6 vCPU-hours."]}}